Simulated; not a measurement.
{"formula": "NdCuOTe", "space_group": "P4/nmm", "property": "Bader charges", "method": {"name": "r²SCAN, with Bader's analysis of the density", "program": "our DFT code", "known_error": "In our tests on ten compounds of lanthanides with 4f in the core, our DFT code's charge on the lanthanide was 0.03 to 0.08 e higher than VASP's, and no other element's differed by more."}, "notes": ["A Bader charge is not an oxidation state: in a salt it's usually smaller, and in an alloy it also counts how the atoms share the space.", "Our own script averages the atoms' charges, and gives any maximum of the density on a bond between two like atoms of a non-metal or metalloid to those atoms.", "The values leave out spin–orbit coupling.", "The remaining notes are on the crystal's structure and ground state.", "Nd is calculated as trivalent, with its 4f electrons held in the core, so their moment and levels are left out. Its PAW file is pslibrary's, regenerated with an added f projector that was set by agreement with VASP.", "r²SCAN puts Cu's and Ag's filled d levels too high, so such a compound's gap is typically 0.6 to 1.1 eV too narrow, and can close.", "With spin–orbit coupling a gap in r²SCAN is usually too narrow, so it needn't be nearer the real one than the gap without.", "The ground state's values with spin–orbit coupling are our DFT code's without it, plus the changes that VASP finds in r²SCAN, since our DFT code can't add it with our PAW files that hold 4f electrons in the core."], "caution": "The crystal's structure or ground state is in some doubt; see the notes after the results.", "values": {"mean_charges_e": {"Nd": 2.08, "Cu": 0.24, "O": -1.4, "Te": -0.92}, "mean_basin_volumes_Å3": {"Nd": 18.1, "Cu": 14.6, "O": 13.5, "Te": 33.2}}, "structure": {"origin_choice": 2, "cell": {"a": 4.111, "c": 9.396}, "sites": [["Nd", "2c", 0.25, 0.25, 0.3771], ["Cu", "2a", 0.75, 0.25, 0], ["O", "2b", 0.75, 0.25, 0.5], ["Te", "2c", 0.25, 0.25, 0.8223]], "relaxed_in": "r²SCAN", "starting_structure": "a calculated one from the Materials Project"}, "ground_state": {"method": "r²SCAN", "program": "our DFT code", "energy_above_hull_meV_per_atom": 23, "magnetic_order_without_4f_moments": "none"}, "notes_on_the_results": {"notes": ["The remaining notes are on the crystal's structure and ground state.", "The ground state's band edges weren't searched for again with spin–orbit coupling, so its gap with that may be too wide."]}, "run_times": {"this_property": ["Our DFT code, r²SCAN single point with Bader charges (8 atoms, 256 k-points): 22 s on 4 vCPUs (AMD EPYC)."]}}